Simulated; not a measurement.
{"formula": "BaCl2", "space_group": "P-62m", "property": "infrared spectrum", "method": {"name": "r²SCAN+rVV10, from the harmonic vibrations at Γ and the Born charges, with the response to a field in r²SCAN", "program": "dft", "known_error": "In our tests of r²SCAN on 200 measured infrared and Raman lines of 41 crystals, half of the frequencies were within 1.6% and nine in ten within 7%, soft ones worst, but no intensity was compared with a measurement."}, "notes": ["By symmetry, the optical modes are 2A1′ + 2E″, seen in Raman spectra alone; 3A2″, seen in infrared spectra alone; 6E′, seen in both Raman and infrared spectra; and A1″ + 2A2′, seen in neither.", "Only a few kinds of bond are examined in naming a mode's motion, so it may also stretch others.", "The lines are at their harmonic, transverse frequencies. Stability away from Γ wasn't calculated. Intensities are areas, averaged over directions and for a mole of the formula as it's written. A relative one has the largest as 100, and is null where symmetry forbids the line. Brackets give the direction of the field that is absorbed. Only the main shares of the kinetic energy are given.", "The remaining notes are on the crystal's structure and ground state.", "The gap of a halide in r²SCAN+rVV10 is typically 25 to 35% too narrow, by our tests."], "caution": "Some of these results are doubtful; see the notes after them.", "values": {"infrared_active_lines": 9, "strongest_line_cm-1": 135, "its_intensity_km_per_mol": 104, "total_intensity_km_per_mol": 442, "highest_polar_longitudinal_frequency_cm-1": 231, "lines": [{"frequency_cm-1": 47, "symmetry": "A1″", "relative_intensity": null, "raman_active": false, "kinetic_energy": "Ba 100%"}, {"frequency_cm-1": 54, "symmetry": "A2″ (∥ c)", "relative_intensity": 18, "raman_active": false, "kinetic_energy": "Ba 83%, Cl 17%"}, {"frequency_cm-1": 91, "symmetry": "E′ (⊥ c)", "relative_intensity": 36, "raman_active": true, "kinetic_energy": "Ba 66%, Cl 34%"}, {"frequency_cm-1": 96, "symmetry": "E′ (⊥ c)", "relative_intensity": 34, "raman_active": true, "kinetic_energy": "Ba 56%, Cl 44%", "motion": "stretches Ba–Cl"}, {"frequency_cm-1": 108, "symmetry": "E′ (⊥ c)", "relative_intensity": 33, "raman_active": true, "kinetic_energy": "Ba 77%, Cl 23%"}, {"frequency_cm-1": 112, "symmetry": "A2′", "relative_intensity": null, "raman_active": false, "kinetic_energy": "Cl 100%"}, {"frequency_cm-1": 123, "symmetry": "A2″ (∥ c)", "relative_intensity": 99, "raman_active": false, "kinetic_energy": "Cl 69%, Ba 31%", "motion": "stretches Ba–Cl"}, {"frequency_cm-1": 124, "symmetry": "E″", "relative_intensity": null, "raman_active": true, "kinetic_energy": "Cl 100%", "motion": "stretches Ba–Cl"}, {"frequency_cm-1": 127, "symmetry": "A1′", "relative_intensity": null, "raman_active": true, "kinetic_energy": "Cl 100%"}, {"frequency_cm-1": 135, "symmetry": "E′ (⊥ c)", "relative_intensity": 100, "raman_active": true, "kinetic_energy": "Cl 83%, Ba 17%"}, {"frequency_cm-1": 156, "symmetry": "E″", "relative_intensity": null, "raman_active": true, "kinetic_energy": "Cl 100%"}, {"frequency_cm-1": 181, "symmetry": "A2″ (∥ c)", "relative_intensity": 15, "raman_active": false, "kinetic_energy": "Cl 80%, Ba 20%", "motion": "stretches Ba–Cl"}, {"frequency_cm-1": 183, "symmetry": "A2′", "relative_intensity": null, "raman_active": false, "kinetic_energy": "Cl 100%"}, {"frequency_cm-1": 183, "symmetry": "E′ (⊥ c)", "relative_intensity": 48, "raman_active": true, "kinetic_energy": "Cl 90%"}, {"frequency_cm-1": 195, "symmetry": "E′ (⊥ c)", "relative_intensity": 43, "raman_active": true, "kinetic_energy": "Cl 91%", "motion": "stretches Ba–Cl"}, {"frequency_cm-1": 227, "symmetry": "A1′", "relative_intensity": null, "raman_active": true, "kinetic_energy": "Cl 100%"}]}, "structure": {"cell": {"a": 8.052, "c": 4.613}, "sites": [["Ba", "1a", 0, 0, 0], ["Ba", "2d", "1/3", "2/3", 0.5], ["Cl", "3f", 0.4109, 0, 0], ["Cl", "3g", 0.7439, 0, 0.5]], "relaxed_in": "r²SCAN+rVV10", "starting_structure": "a calculated one from the Materials Project"}, "ground_state": {"method": "r²SCAN+rVV10", "program": "dft", "energy_above_hull_meV_per_atom": 0, "magnetic_order": "none"}, "notes_on_the_results": {"notes": ["The second strongest line, at 123 cm⁻¹, is 99% as strong as the strongest, so a small error could make them change places.", "The Born charges, as means over directions and each element's atoms, are 2.65 for Ba and −1.32 for Cl."]}, "run_times": {"this_property": ["r²SCAN+rVV10 finite-difference Γ-point phonons with their ground state (9 atoms, 45 k-points): 27 s on 16 vCPUs (Intel Xeon).", "r²SCAN DFPT permittivity and Born charges with their ground state (9 atoms, 45 k-points, further k-points of its own for the field's response): 41 s on 4 vCPUs (Intel Xeon).", "Together these used 9.9 vCPU-minutes."]}}